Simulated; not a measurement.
{"what": "Modifying a surface, as before an etch: added O, on bare NiAl(110)", "coverage": "4 O atoms in the cell, which is 4.3 per nm², or 1/2 for each (1×1) cell of the unreconstructed face", "series": "The coverage changes, through 1, 4, 8, 12, 16 and 24 in the cell.", "method": "Plane-wave PAW DFT in our DFT code, with a smooth cutoff centred on 570 eV, a Γ-centred 3×3 mesh, a dipole correction, and Gaussian smearing of 0.2 eV, extrapolated to zero. Slabs and gases were relaxed in r²SCAN+rVV10. RPBE and rev-vdW-DF2 are single points on the r²SCAN+rVV10 structures and lattice, and of those only rev-vdW-DF2 has dispersion. The cell keeps the untreated lattice, so a modified layer can be strained. Energies have no zero-point, thermal or spin–orbit terms, and none is a barrier. Each slab's energy had a search for lower electronic states, spin-polarised ones included. Each gas is the lowest of a few shapes, in each functional's own lowest spin, which needn't be the measured ground state.", "starting_surface": "Al₃₂Ni₃₂, over 92.4 Å². The slab was cut from the bulk crystal, with 4 atomic layers. The lowest 2 are held at the bulk's places.", "search": "Basin hopping with short anneals, on the learned potentials PET-MAD-XS and PET-MAD-S (1.6), which have no spin, tried 7,676 structures, with the added atoms on the surface, in its bonds and beneath it. The lowest structures at a lower coverage (repeated at other sites), at a neighbouring coverage (after a further search) and with other added elements were also tried here, first on a learned potential. The surface's own atoms could move, but none was added or lost. A structure didn't count if a molecule had come off, if two like added atoms had bonded, if one lay among the held atoms, or if it stood over 6 Å above the starting top. DFT calculated 18 of them and relaxed 5, with PET-MAD-S choosing the optimiser's steps. DFT ranked them without spin, apart from the few that had a search for lower states. The lowest in this cell needn't be the real surface's form, nor one that it can reach.", "known_errors": "This kind's check against measurements passed for structures, and missed for energies and levels. In r²SCAN+rVV10, 25 bond lengths of adatoms on metals, Si and Ge were off by a mean 1.3% (0.03 Å), and the commonest site was right in all 30 layers, though for I on Ni(100) the lowest structure was a rebuilt one, and not the measured overlayer. It overbound H, O, Cl and I on metals by a mean 12% of the bond to the free atom (0.41 eV in 14 cases, against a mark of 8%), and by 28% in the four with a halogen. On those 14, rev-vdW-DF2 erred by 12% and RPBE by 5%. They take the lowest calculated coverage, which can be below the measured one. In r²SCAN+rVV10, eight changes of a work function, ionisation energy or electron affinity were off by a mean 38% (0.51 eV, against a mark of 25%), and 11 of 12 measured signs were right. The largest error was 87% (2.6 eV), for O on diamond, where the search found a rebuilt layer that the real surface needn't have. Against nine measured enthalpies of reactions among main-group gases, the bare electronic energies were off by a mean 2% (0.16 eV) in r²SCAN+rVV10, 8% in RPBE, 5% in rev-vdW-DF2 and 2% in HSE06. Against four of tungsten's fluorides, which also lack spin–orbit coupling, r²SCAN+rVV10 overbound by a mean 7% (0.9 eV). Removal energies haven't been checked against measurements, and aren't etch rates. They can jump by several eV between coverages, with how well the hole heals. Of about 1,600 whose remaining atoms another calculation also reached, a fifth were over 10% lower with the rest in its lowest known form. RPBE's removal energies can be far below the others'. In one test each on Si, TiN and HfO₂, relaxing the slabs in RPBE at its own volume raised them by 1, 5 and 19% (up to 0.65 eV), which closed under a fifth of that difference. A second search, twice as hard and from another seed, ended over 0.05 eV a cell above or below the first in 3 of 78 plain overlayers, and in 33 of 76 rebuilt layers. Those 33 differed by a median 3% of the mean reaction energy (0.04 eV), and four by over 10%. On the same structures and one k-point, VASP differed from our DFT code by a mean 0.7% in both 173 reaction energies (0.01 eV) and 100 removal energies (0.03 eV).", "lowest_structure_in_r²SCAN+rVV10": "The added atoms lie on the surface, and break none of its back bonds.", "reaction_energies_eV (negative is downhill)": [{"reaction": "1/2 O₂(g) → O(surface)", "mean_from_the_starting_surface": {"r²SCAN+rVV10": -3.67, "RPBE": -2.97, "rev-vdW-DF2": -3.52}, "methods_on_its_sign": "they agree", "mean_from_1_to_4_in_the_cell": {"r²SCAN+rVV10": -3.79, "RPBE": -3.07, "rev-vdW-DF2": -3.63}}, {"reaction": "O(g) → O(surface)", "mean_from_the_starting_surface": {"r²SCAN+rVV10": -6.5, "RPBE": -5.86, "rev-vdW-DF2": -6.6}, "methods_on_its_sign": "they agree"}, {"reaction": "H₂O(g) → O(surface) + H₂(g)", "mean_from_the_starting_surface": {"r²SCAN+rVV10": -1.18, "RPBE": -0.61, "rev-vdW-DF2": -1.1}, "methods_on_its_sign": "they agree"}], "taking_off_an_atom": {"about": "The energy to take one atom of the surface into the gas, alone or with ligands from within 5 Å. PET-MAD-S ranked up to 12 unlike atoms that have enough within that reach, mostly with only their own and the nearest others, and DFT relaxed what the easiest of those left behind. That had no further search, so each value is an upper bound on its reaction's energy in this cell. A lone atom was taken from a modified site. Bonds and moves are net changes, since a like atom can drop into the hole. Only these products were tried.", "from_this_surface": [{"leaves_as": "Ni(g)", "its_unpaired_electrons_in_r²SCAN+rVV10": 2, "energy_eV": {"r²SCAN+rVV10": 5.51, "RPBE": 4.79, "rev-vdW-DF2": 5.6}, "methods_on_the_sign": "they agree", "bonds_cut": {"Ni–Ni": 1, "Al–Ni": 6, "Ni–O": 1}, "net_bonds_gained_by_the_rest": {"Ni–O": 1}, "atoms_tried": 1, "largest_move_of_the_rest_Å": 0.96}, {"leaves_as": "NiO(g)", "its_unpaired_electrons_in_r²SCAN+rVV10": 2, "energy_eV": {"r²SCAN+rVV10": 8.13, "RPBE": 6.58, "rev-vdW-DF2": 7.67}, "methods_on_the_sign": "they agree", "bonds_cut": {"Ni–Ni": 1, "Al–Ni": 6, "Al–O": 2}, "its_ligands": "It had 1 of its 1 ligand already.", "atoms_tried": 2, "largest_move_of_the_rest_Å": 0.28}, {"leaves_as": "AlO(g)", "its_unpaired_electrons_in_r²SCAN+rVV10": 1, "energy_eV": {"r²SCAN+rVV10": 7.67, "RPBE": 5.97, "rev-vdW-DF2": 6.77}, "methods_on_the_sign": "they agree", "bonds_cut": {"Al–Ni": 6, "Ni–O": 1, "Al–O": 2}, "its_ligands": "It had none of its 1 ligand, and took 1 from other atoms.", "atoms_tried": 2, "largest_move_of_the_rest_Å": 0.21}], "from_the_starting_surface": [{"leaves_as": "Ni(g)", "its_unpaired_electrons_in_r²SCAN+rVV10": 2, "energy_eV": {"r²SCAN+rVV10": 5.87, "RPBE": 5.21, "rev-vdW-DF2": 5.91}, "methods_on_the_sign": "they agree", "bonds_cut": {"Al–Ni": 6}, "atoms_tried": 1, "largest_move_of_the_rest_Å": 0.11}]}, "the_modified_layer": {"about": "All in r²SCAN+rVV10, as means over each group. For the surface's own atoms, two numbers are the values before and after the modification. Bonds are judged by distance. A back bond joins two of the starting surface's atoms, other than H and terminal groups, and counts as broken once it's 25% longer or another atom has gone into it. ICOHP (more negative for a stronger covalent bond, and not a bond energy) and the bond order ICOBI come from our DFT code's own, still provisional projection, and compare only between bonds of the same elements. Bader's charges are left out where their basins are in doubt. Löwdin's depend on the projection, and show only trends.", "added_atoms": [{"atoms": "4 O, bonded to 2 Al and 1 Ni", "height_over_those_Å": 0.89, "Bader_charge_e": -1.57, "Löwdin_charge_e": -0.81, "O–Ni": {"length_Å": 1.92, "ICOHP_eV": -2.12, "ICOBI": 0.27}, "O–Al": {"length_Å": 1.776, "ICOHP_eV": -6.15, "ICOBI": 0.6}}], "lowest_and_highest_added_atom_over_the_starting_top_Å": [1.0, 1.0], "mean_distance_to_the_nearest_like_added_atom_Å": {"O": 2.86}, "the_surface's_atoms": [{"atoms": "4 Al, bonded to 2 O of the added atoms", "rise_Å": 0.28, "Bader_charge_e": [1.51, 2.15], "change_of_Löwdin_charge_e": 0.85, "back_bonds_an_atom": {"before": 6.0, "kept": 6.0}, "kept_back_bonds": {"to": "Ni", "length_Å": [2.508, 2.659], "ICOHP_eV": [-1.42, -1.0], "ICOBI": [0.242, 0.151]}}, {"atoms": "4 Ni, bonded to 1 O of the added atoms", "rise_Å": -0.02, "Bader_charge_e": [-1.81, -1.15], "change_of_Löwdin_charge_e": 0.09, "back_bonds_an_atom": {"before": 6.0, "kept": 6.0, "new": {"Ni": 1.0}}, "kept_back_bonds": {"to": "Al", "length_Å": [2.448, 2.503], "ICOHP_eV": [-1.56, -1.3], "ICOBI": [0.263, 0.209]}}], "broken_back_bonds_in_the_cell": 0}, "levels_eV": {"work_function_before_and_after": {"r²SCAN+rVV10": [4.87, 5.14], "RPBE": [4.62, 4.87], "rev-vdW-DF2": [4.89, 5.19]}, "its_change": {"r²SCAN+rVV10": 0.27, "RPBE": 0.25, "rev-vdW-DF2": 0.3}}, "other_structures": {"others_that_r²SCAN+rVV10_relaxed_to_within_0.01_to_0.2_eV_a_cell": 1, "some_with_other_sites_or_bonds (which needn't be the next lowest)": [{"r²SCAN+rVV10_energy_above_this_one_eV_a_cell": 0.17, "added_atoms": "3 O bonded to 3 Al; 1 O bonded to 2 Al and 1 Ni. Broken bonds of the surface's own: 25. New ones: 16."}, {"r²SCAN+rVV10_energy_above_this_one_eV_a_cell": 1.74, "added_atoms": "4 O bonded to 2 Al and 1 Ni. Broken bonds of the surface's own: 6."}]}, "structure": {"about": "Relaxed in r²SCAN+rVV10, in Cartesian Å, and without its 32 deepest atoms.", "cell": [[11.43, 0.0, 0.0], [-5.715, 8.082, 0.0], [0.0, 0.0, 26.0]], "added": ["O -2.86 6.80 9.13", "O 2.86 6.80 9.13", "O 0.00 6.80 9.13", "O 5.71 6.80 9.13"], "others": ["Al -1.43 6.03 8.41", "Al 1.43 6.03 8.41", "Al 4.29 6.03 8.41", "Al 7.14 6.03 8.41", "Al -1.43 2.14 8.12", "Al 1.43 2.14 8.12", "Al 4.29 2.14 8.12", "Al 7.14 2.14 8.12", "Ni 5.71 0.21 7.92", "Ni 8.57 0.21 7.92", "Ni 0.00 0.21 7.92", "Ni 2.86 0.21 7.92", "Ni 5.71 4.05 7.88", "Ni -2.86 4.05 7.88", "Ni 2.86 4.05 7.88", "Ni 0.00 4.05 7.88", "Ni 2.86 6.08 6.06", "Ni -2.86 6.08 6.06", "Ni 0.00 6.08 6.06", "Ni 5.72 6.08 6.06", "Al 7.14 0.00 6.02", "Al 10.00 0.00 6.02", "Al 1.43 0.00 6.02", "Al 4.29 0.00 6.02", "Ni 2.86 2.01 6.02", "Ni 8.57 2.01 6.02", "Ni 0.00 2.01 6.02", "Ni 5.71 2.01 6.02", "Al 4.29 4.07 6.00", "Al 7.14 4.07 6.00", "Al 1.43 4.07 6.00", "Al -1.43 4.07 6.00"]}, "run_times": ["r²SCAN+rVV10 relaxation of the starting surface in our DFT code, with other functionals' single points (64 atoms): 1,199 s on 16 vCPUs (AMD EPYC).", "r²SCAN+rVV10 relaxations of a gas in our DFT code, with other functionals' single points, 7 runs (1 to 3 atoms): 29 to 1,726 s each on 8 vCPUs (AMD EPYC).", "relaxations with the treatment undone, on the learned potential PET-MAD-S (1.6): 14 s on 32 vCPUs (AMD EPYC 9755).", "r²SCAN+rVV10 relaxations of the surfaces that products leave behind, in our DFT code, with other functionals' single points, 2 runs (63 to 67 atoms): 813 to 2,425 s each on 32 vCPUs (AMD EPYC, Intel Xeon).", "basin hopping on the learned potentials PET-MAD-XS and PET-MAD-S (1.6), 4 runs (68 atoms): 458 to 856 s each on 16 vCPUs (AMD EPYC, Intel Xeon).", "r²SCAN+rVV10 relaxations of a coverage's candidates in our DFT code, with other functionals' single points, 3 runs (68 atoms): 937 to 1,116 s each on 32 vCPUs (AMD EPYC, AMD EPYC 9755, Intel Xeon 6975P-C).", "relaxations with a learned potential, and not DFT, 4 runs (68 atoms): 1 to 2 s each on one shared H100."]}